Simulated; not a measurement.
{"formula": "Y2Au6Si3", "space_group": "P-62m", "property": "relaxed structure and formation energy", "method": {"name": "r²SCAN", "program": "our DFT code", "known_error": "On alloys and other crystals with few anions or none in our tests, it missed measured formation enthalpies by 0.05 eV per atom and volumes by 1.5% on average. Its competing phases and elements may have used any of our builds. Put on one zero, their energies agreed within 0.13 meV per atom in nine of ten, but about one magnetic run in fifty ended in another state."}, "notes": ["A learned potential took the relaxation's first steps, and DFT finished it. No distortion of lower symmetry was looked for, except any that an order of spins or orbitals brings, so the crystal may be unstable against one.", "The values with spin–orbit coupling rest on a further run, with no atom moved. All the others leave it out. In our tests on six compounds, our DFT code and VASP differed by 0.01 eV per atom on average in the coupling's effect on the formation energy.", "The hull is built from a list of measured and predicted phases of these elements, in the same method. Most of those were relaxed by a learned potential and then loosely by DFT, which in a few left the potential's cell as it was.", "In our tests the cohesive energies of 22 transition metals missed by 0.4 eV per atom on average, and a compound carries its elements' errors in proportion.", "The states at the Fermi level are averaged over about 0.1 eV.", "A label such as Au1 counts that element's sites, in the structure's order.", "The formation energy is relative to hcp Y (ferromagnetic in r²SCAN, unlike the real metal; the moments lower that metal by about 40 meV per Y atom), fcc Au and diamond Si.", "Our list of phases has no other structure of this formula, so none was compared."], "structure": {"cell": {"a": 7.532, "c": 4.337}, "sites": [["Y", "2c", "1/3", "2/3", 0], ["Au", "3f", 0.218, 0, 0], ["Au", "3g", 0.6723, 0, 0.5], ["Si", "3g", 0.3551, 0, 0.5]], "relaxed_in": "r²SCAN", "before_relaxation": {"source": "a calculated one from the Alexandria database", "space_group": "P-62m", "cell": {"a": 7.601, "c": 4.345}, "sites": [["Y", "2c", "1/3", "2/3", 0], ["Au", "3f", 0.2175, 0, 0], ["Au", "3g", 0.6734, 0, 0.5], ["Si", "3g", 0.3575, 0, 0.5]]}}, "values": {"formation_energy_eV_per_atom": -0.58, "energy_above_hull_meV_per_atom": 0, "cohesive_energy_eV_per_atom": 4.47, "band_gap_eV": 0.0, "states_at_fermi_level_per_eV_per_atom": 0.35, "unenhanced_sommerfeld_coefficient_mJ_per_K2_per_mol_of_atoms": 0.84, "density_g_per_cm3": 11.25, "volume_Å3_per_atom": 19.37, "magnetic_order": "none", "formation_energy_with_spin_orbit_eV_per_atom": -0.611, "band_gap_with_spin_orbit_eV": 0.0, "states_at_fermi_level_with_spin_orbit_per_eV_per_atom": 0.34, "dimensions_of_bonding": 3, "is_polar": false, "nearest_neighbours_Å": {"Au–Si": 2.39, "Y–Au": 3.04}, "neighbours": {"Y": "9 Au (3 at 3.04 and 6 at 3.33 Å) and 6 Si at 3.26 Å", "Au1": "2 Si at 2.40 Å (129° apart), 6 Au (2 at 2.84 and 4 at 3.07 Å) and 2 Y at 3.04 Å", "Au2": "3 Si (1 at 2.39 and 2 at 2.58 Å), 4 Au at 3.07 Å and 4 Y at 3.33 Å", "Si": "5 Au (1 at 2.39, 2 at 2.40 and 2 at 2.58 Å) and 4 Y at 3.26 Å"}, "lowest_mixture_of_other_formulas": [{"formula": "YAu4Si2", "space_group": "Cmmm", "share_of_atoms": 0.636, "formation_energy_eV_per_atom": -0.475, "structure_is_by_analogy": true}, {"formula": "YAu2Si", "space_group": "Pnma", "share_of_atoms": 0.364, "formation_energy_eV_per_atom": -0.753, "structure_is_by_analogy": true}], "energy_above_that_mixture_meV_per_atom": -4}, "notes_on_the_results": {"notes": ["The relaxed crystal is itself among the listed phases, one from Alexandria.", "No lower state came from starting with parallel spins."]}, "run_times": {"relaxation_and_ground_state": ["The learned potential PET-MAD, first guess at the structure, which DFT may not use (11 atoms): 10 s on 4 vCPUs (AMD EPYC).", "Our DFT code, r²SCAN single point, 5 runs (11 atoms): from 14 s (200 k-points, light settings) to 26 s (588 k-points) on 4 vCPUs (AMD EPYC), summing to 1.7 min.", "Our DFT code, r²SCAN relaxation (11 atoms, 225 k-points, 5 steps): 10 s on 16 vCPUs (AMD EPYC).", "Our DFT code, r²SCAN single point with band energies (11 atoms, 243 k-points, bands at 116 k-points): 14 s on 16 vCPUs (AMD EPYC).", "Our DFT code, r²SCAN single point with density of states (11 atoms, 112 k-points, 896-point k-mesh for the density of states): 22 s on 4 vCPUs (AMD EPYC).", "Our DFT code, r²SCAN+SOC single point with density of states (11 atoms, 112 k-points, 896-point k-mesh for the density of states): 27 s on 16 vCPUs (AMD EPYC).", "Together these used 23 vCPU-minutes."]}}